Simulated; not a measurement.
{"formula": "YNbO4", "space_group": "C2/c", "property": "point defect", "of": {"defect": "interstitial Y"}, "method": {"name": "HSE06 supercell at one k-point, with the atoms held where r²SCAN left them after a search in PBEsol, and corrected for its size", "program": "VASP 6.6.1, with our DFT code for the band gap and the permittivities, and pydefect 0.10.1 for the correction", "known_error": "This sort of defect wasn't checked systematically, but donors' levels deeper than 0.1 eV were 0.3 eV from measured ones on average, and anion vacancies' 0.5 eV."}, "notes": ["Charges from +3 to −3 were calculated, in a supercell of 60 atoms whose images lie 9.8 Å apart. There, at one mean-value k-point, away from Γ, VASP relaxed 14 defect structures with PBEsol, and then, with r²SCAN, the best at each charge that the defect held. A relaxation stops, often at its first step in the second functional, once it is predicted to gain under 4 meV more in the first or 8 meV in the second, and that gain is counted. One that runs out of steps may have up to 50 meV left. The size correction (after Kumagai and Oba) uses a static permittivity of 13 to 30 by axis.", "Each charge's spin was chosen in PBEsol, at a k-point that splits degenerate levels, so a higher one may be the true one. Only its likeliest places were calculated, so a lower one may have been missed. Only the nearest neighbours are listed, so longer bonds may be left out.", "The remaining notes are on the crystal's structure and ground state.", "In a wide-gap oxide of Ti, V, Nb, Ta, Mo or W, the gap in r²SCAN is typically 0 to 15% below the measured edge of absorption, by our tests."], "caution": "Some of these results are doubtful; see the notes after them.", "values": {"host_band_gap_eV": 5.24, "stable_charges": null, "transition_levels": [{"charges": "+3/+2", "above_valence_band_eV": 3.52, "below_conduction_band_eV": 1.71}, {"charges": "+2/0", "above_valence_band_eV": null, "below_conduction_band_eV": null}, {"charges": "0/-2", "above_valence_band_eV": null, "below_conduction_band_eV": null}, {"charges": "-2/-3", "above_valence_band_eV": 5.01, "below_conduction_band_eV": 0.23}]}, "structure": {"cell": {"a": 7.084, "b": 10.985, "c": 5.093, "beta": 131.81}, "sites": [["Y", "4e", 0, 0.1285, 0.25], ["Nb", "4e", 0, 0.6081, 0.25], ["O", "8f", 0.1604, 0.2896, 0.6617], ["O", "8f", 0.2469, 0.4675, 0.2017]], "relaxed_in": "r²SCAN", "starting_structure": "a measured one from the Crystallography Open Database"}, "ground_state": {"method": "r²SCAN", "program": "our DFT code", "energy_above_hull_meV_per_atom": 0, "magnetic_order": "none"}, "notes_on_the_results": {"notes": ["VASP then ran HSE06 on seven of the defect's structures and on the perfect cell, with the atoms held. Those are the states that were stable in r²SCAN or might become so, and the hybrid hasn't tested any other charge. The valence-band top is the perfect cell's highest level, moved by r²SCAN's step from its k-point to the true top, and the gap of 5.2 eV is HSE06's by our DFT code.", "At a charge of +1 and −1 it was run only without spin, between two states that have spin. So a lower state there may have been missed, and the level that skips it isn't settled.", "As the Fermi level rises through the gap, the defect's charge seems to go from +3 to +2, then 0, then −2, then −3. (+3/+2) lies 3.52 eV above the valence-band top and 1.71 eV below the conduction-band bottom. (+2/0) isn't settled, and came out 3.71 eV above the valence-band top and 1.53 eV below the conduction-band bottom. It takes more than one electron at once (negative U), and there the charge +1 lies 0.18 eV higher. (0/−2) isn't settled, and came out 4.66 eV above the valence-band top and 0.57 eV below the conduction-band bottom. It takes more than one electron at once (negative U), and there the charge −1 lies 0.74 eV higher. (−2/−3) lies 5.01 eV above the valence-band top and 0.23 eV below the conduction-band bottom.", "Counting from the valence-band top, the study from r²SCAN's energies, in the same gap, has (+3/+2) at 3.39 eV; (+2/+1) at 3.78 eV; (+1/0) at 4.06 eV; (0/−2) at 4.59 eV; (−2/−3) at 4.81 eV.", "At a charge of +3, it has 6 O at 2.15 to 2.25 Å. At a charge of +2, with one unpaired electron and 74% of the atoms' spin on two Nb and one Y, it has 6 O at 2.17 to 2.30 Å. At a charge of 0, with one unpaired electron and 88% of the atoms' spin on three Nb, it has 8 O at 2.25 to 2.71 Å. At a charge of −2, with one unpaired electron and 77% of the atoms' spin on one Nb, it has 6 O at 2.21 to 2.27 Å. At a charge of −3, it has 6 O at 2.22 to 2.26 Å.", "At a charge of 0, HSE06 leaves a force of 0.9 eV/Å, net of any in the perfect cell, on an atom, so that state might gain up to some tenths of an eV by relaxing.", "That near the conduction-band bottom, and at so high a charge, (−2/−3) may not lie in the gap at all, given the error of the correction for the cell's size.", "In the study in r²SCAN, the last electron at a charge of −3 is bound hardly more deeply, if at all, than one that traps itself in the perfect crystal, which gains 0.65 eV with its self-interaction avoided. So it may belong or pass to the host, and that charge may not be stable. In such a compound of Nb, HSE06's gap may be too wide as well as too narrow, and the levels' depths err with it."]}, "run_times": {"this_property": ["Our DFT code, r²SCAN single point (12 atoms, 75 k-points): 4 s on 4 vCPUs (Intel Xeon).", "Our DFT code, HSE06 single point with band energies (12 atoms, 45 k-points, bands at 6 k-points): 35 s on 16 vCPUs (Intel Xeon).", "Our DFT code, r²SCAN single point with band energies (12 atoms, 128 k-points, bands at 4 k-points): 9 s on 4 vCPUs (Intel Xeon).", "Our DFT code, r²SCAN DFPT Γ-point phonons, permittivity and Born charges with their ground state (12 atoms, 75 k-points): 2.4 min on 16 vCPUs (Intel Xeon).", "pydefect, finite-size charge corrections, 25 runs: 2 to 3 s each on 4 vCPUs, summing to 53 s.", "Its runs, timed or not, include those on the perfect crystal, and the semilocal search for the defect's structures."]}}